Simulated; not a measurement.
{"material": "Pmmn Ag₃Sn(001) on I4/m Zr₅Te₄(110)", "family": "joints between two conductors", "design": {"substrate": "Zr5Te4", "film": "Ag3Sn", "fit": 1}, "method": "One abrupt interface between two stoichiometric slabs in vacuum, at 0 K, with the film strained to the substrate. Indices are on the axes of each space group's standard setting. Each crystal was relaxed beforehand in r²SCAN+rVV10 in VASP. The learned potential PET-MAD ranked its faces and endings, and with D3 chose the arrangement, and but for magnetic metals and some other magnets set the film's thinning and inner displacements and each slab's far face, which DFT holds as they are. r²SCAN+rVV10 in our DFT code (PAW, 480 eV, dipole correction) relaxed up to 6 Å on each side of the interface, and the same atoms of each slab alone, for up to three pairs of endings. The values are those of the pair with the highest work of separation less the cost of its two cuts, which is the potential's less what the bare slabs gain in DFT.", "check_against_measurements": {"summary": "The works were compared with published values for 30 pairs. The 6 pairs of solid elements, whose values rest on estimated surface energies, were 0.27 J/m² off (root mean square), but the 24 of a metal on a carbide, nitride or boride, mostly measured as liquid drops and then raised by 28% (the median by which the solid metals' calculated surface energies exceed their liquids' measured surface tensions), were 1.3 J/m² too high on average, and their differences hardly beat predicting none (1.15 against 1.26 J/m²). The work functions of 41 faces, nearly all of elements, were 0.31 eV off, and 0.11 eV too low on average. Works between other compounds, and the distance, are unchecked. About a fifth of the library was added after this comparison: most of its magnets, ordered alloys and semimetals, every crystal of over 24 atoms, and those with Pr, Nd or a noble gas.", "properties": {"work of separation": {"bar": "missed, with an error in a change of 1.18 J/m², against a bar of 0.45 and 1.44 for predicting no change", "least_change_taken_as_resolved": "1.45 J/m²"}, "contact potential": {"bar": "missed, with an error in a change of 0.41 eV, against a bar of 0.30 and 0.82 for predicting no change", "least_change_taken_as_resolved": "0.45 eV"}}}, "warnings": ["Nothing tests how far the two crystals would react in time, or whether this interface could be grown. Other faces, endings or oxygen contents can give very different values."], "substrate": {"formula": "Zr5Te4", "space_group": "I4/m", "lattice_lengths_A": [10.804, 10.804, 3.87], "face": "(110)", "cells_in_the_ending": 1, "outer_planes_before_relaxing": "ZrTe, Te at 0.8 Å, Zr at 2.1 Å, Zr at 2.5 Å", "on_the_relaxed_bare_face": "each element's outermost atom lies at a depth of 0.0 Å for Te and 0.3 Å for Zr", "bare_work_function_eV": 3.6}, "film": {"formula": "Ag3Sn", "space_group": "Pmmn", "lattice_lengths_A": [4.764, 6.022, 5.165], "face": "(001)", "cells_in_the_ending": 1, "outer_planes_before_relaxing": "AgSn, Ag₂ at 0.9 Å, Ag₂ at 2.6 Å", "on_the_relaxed_bare_face": "each element's outermost atom lies at a depth of 0.0 Å for Sn and 0.3 Å for Ag", "note": "The lattice lengths are the unstrained crystal's, and the bare levels the strained film's.", "bare_work_function_eV": 4.37}, "fit": "2 cells of Ag₃Sn(001) on 2 of Zr₅Te₄(110), with [1-10] along [001], in 59.1 Å² and 84 atoms; the film is strained by +2.8% and +0.3% in the plane and −1.8% along its normal", "values": {"work_of_separation_J_per_m2": 1.07, "shortest_distance_across_A": 2.94, "contact_potential_eV": 0.77}, "standard_errors": {}, "definitions": {"work_of_separation_J_per_m2": "The energy to part the interface into two relaxed slabs, with the film still strained.", "shortest_distance_across_A": "The shortest distance between an atom of the substrate and one of the film.", "contact_potential_eV": "The film's work function less the substrate's, on the bare faces that join."}, "search": ["the learned potential PET-MAD, with D3's dispersion, relaxed 32 placings, and has a work of separation of 1.14 J/m² for this one", "Zr₅Te₄ ends, before relaxing and in one cell of its face, in ZrTe, Te at 0.8 Å, Zr at 2.1 Å, Zr at 2.5 Å", "Ag₃Sn ends, before relaxing and in one cell of its face, in AgSn, Ag₂ at 0.9 Å, Ag₂ at 2.6 Å"], "other_endings": [], "bonding": "shortest distance across 2.94 Å (Sn–Zr, the film's atom first); contacts within 1.17 times their covalent radii and 0.7 Å of both atoms' shortest: Sn–Zr 3.4 per nm² at 2.94–3.16 Å, Ag–Zr 6.8 per nm² at 3.09–3.48 Å, Ag–Te 5.1 per nm² at 3.13–3.31 Å", "structure": {"cell_A": [[-7.739, 0.0, 0.0], [1.935, -7.64, 0.0], [0.0, 0.0, 43.2]], "symbols": "Te Zr Te Zr Zr Zr Te Zr Te Te Zr Te Zr Zr Zr Te Zr Te Te Zr Te Zr Zr Zr Te Zr Te Te Zr Te Zr Zr Zr Te Zr Te Sn Ag Ag Ag Ag Ag Ag Sn Sn Ag Ag Ag Ag Ag Ag Sn Sn Ag Ag Ag Ag Ag Ag Sn Sn Ag Ag Ag Ag Ag Ag Sn Sn Ag Ag Ag Ag Ag Ag Sn Sn Ag Ag Ag Ag Ag Ag Sn", "substrate_atoms": 36, "positions_from_the_learned_potential_A": [[-5.81, -5.96, 7.34], [-5.81, -0.45, 7.7], [-0.0, -2.58, 8.12], [0.0, -5.2, 9.43], [-3.87, -0.01, 9.95], [-5.8, -2.46, 10.35], [-5.8, -5.1, 11.65], [-0.0, -7.19, 12.36], [0.0, -1.76, 12.44], [-0.0, -5.88, 14.99], [-0.0, -0.45, 15.07], [-5.81, -2.54, 15.8], [-5.82, -5.2, 17.08], [-0.02, -7.61, 17.52], [-0.03, -2.44, 17.97], [0.0, -5.09, 19.3], [-5.73, -7.17, 19.99], [-5.8, -1.84, 20.01], [-1.94, -5.96, 7.34], [-1.94, -0.45, 7.7], [-3.87, -2.58, 8.12], [-3.87, -5.2, 9.43], [-0.0, -0.01, 9.95], [-1.93, -2.46, 10.35], [-1.93, -5.1, 11.65], [-3.87, -7.19, 12.36], [-3.87, -1.76, 12.44], [-3.87, -5.88, 14.99], [-3.87, -0.45, 15.07], [-1.93, -2.53, 15.75], [-1.92, -5.17, 17.08], [-3.85, -7.62, 17.57], [-3.84, -2.42, 17.95], [-3.86, -5.04, 19.26], [-2.04, -7.11, 20.14], [-1.95, -1.63, 20.04], [-0.34, -7.43, 35.86], [-2.76, -5.52, 35.61], [-4.9, -0.77, 35.02], [-5.46, -6.46, 35.02], [-1.52, -6.5, 33.26], [-4.0, -4.55, 33.27], [-3.73, -1.71, 32.5], [-4.22, -7.44, 32.48], [-0.34, -7.44, 30.73], [-2.76, -5.53, 30.73], [-4.94, -0.75, 29.91], [-5.42, -6.48, 29.91], [-1.56, -6.48, 28.23], [-3.97, -4.57, 28.23], [-3.73, -1.71, 27.41], [-4.21, -7.44, 27.41], [-0.33, -7.47, 25.64], [-2.75, -5.52, 25.61], [-5.0, -0.76, 24.88], [-5.41, -6.43, 24.92], [-1.45, -6.59, 23.1], [-4.08, -4.46, 23.12], [-3.75, -1.71, 22.51], [-4.14, -7.26, 22.49], [-5.18, -3.61, 35.86], [0.14, -1.7, 35.61], [-0.06, -4.59, 35.02], [-2.55, -2.64, 35.02], [-6.36, -2.68, 33.26], [-1.1, -0.73, 33.27], [1.11, -5.53, 32.5], [-1.31, -3.62, 32.48], [-5.18, -3.62, 30.73], [0.14, -1.71, 30.73], [-0.1, -4.57, 29.91], [-2.52, -2.66, 29.91], [-6.39, -2.66, 28.23], [-1.07, -0.75, 28.23], [1.11, -5.53, 27.41], [-1.31, -3.62, 27.41], [-5.2, -3.58, 25.65], [0.11, -1.7, 25.63], [-0.09, -4.61, 24.92], [-2.49, -2.66, 24.86], [-6.5, -2.66, 23.08], [-0.98, -0.72, 23.03], [1.09, -5.51, 22.4], [-1.37, -3.82, 22.42]], "relaxed_positions_A": [[-5.81, -5.96, 7.34], [-5.81, -0.45, 7.7], [-0.0, -2.58, 8.12], [0.0, -5.2, 9.43], [-3.87, -0.01, 9.95], [-5.8, -2.46, 10.35], [-5.8, -5.1, 11.65], [0.0, -7.19, 12.36], [0.0, -1.76, 12.44], [0.0, -5.88, 14.99], [0.0, -0.45, 15.07], [-5.81, -2.55, 15.79], [-5.81, -5.2, 17.1], [-0.01, -7.62, 17.52], [-0.01, -2.48, 17.98], [0.01, -5.13, 19.31], [-5.71, -7.16, 20.01], [-5.77, -1.84, 20.0], [-1.94, -5.96, 7.34], [-1.94, -0.45, 7.7], [-3.87, -2.58, 8.12], [-3.87, -5.2, 9.43], [-0.0, -0.01, 9.95], [-1.93, -2.46, 10.35], [-1.93, -5.1, 11.65], [-3.87, -7.19, 12.36], [-3.87, -1.76, 12.44], [-3.87, -5.88, 14.99], [-3.87, -0.45, 15.07], [-1.91, -2.54, 15.76], [-1.91, -5.16, 17.09], [-3.84, -7.64, 17.56], [-3.83, -2.46, 17.94], [-3.85, -5.07, 19.26], [-2.03, -7.11, 20.19], [-1.95, -1.66, 20.03], [-0.38, -7.42, 35.96], [-2.79, -5.52, 35.71], [-4.93, -0.76, 35.12], [-5.49, -6.45, 35.12], [-1.55, -6.5, 33.37], [-4.04, -4.54, 33.37], [-3.77, -1.7, 32.6], [-4.25, -7.43, 32.58], [-0.38, -7.43, 30.83], [-2.8, -5.52, 30.83], [-4.97, -0.74, 30.01], [-5.46, -6.47, 30.01], [-1.59, -6.47, 28.33], [-4.0, -4.56, 28.33], [-3.76, -1.7, 27.51], [-4.25, -7.43, 27.51], [-0.38, -7.47, 25.71], [-2.79, -5.51, 25.69], [-5.06, -0.74, 24.93], [-5.46, -6.46, 24.96], [-1.49, -6.6, 23.19], [-4.14, -4.46, 23.22], [-3.8, -1.72, 22.55], [-4.17, -7.26, 22.51], [-5.21, -3.6, 35.96], [0.11, -1.7, 35.71], [-0.09, -4.58, 35.12], [-2.59, -2.63, 35.12], [-6.39, -2.68, 33.37], [-1.14, -0.72, 33.37], [1.07, -5.52, 32.6], [-1.35, -3.61, 32.58], [-5.21, -3.61, 30.83], [0.11, -1.7, 30.83], [-0.13, -4.56, 30.01], [-2.56, -2.65, 30.01], [-6.43, -2.65, 28.33], [-1.1, -0.74, 28.33], [1.07, -5.52, 27.51], [-1.35, -3.61, 27.51], [-5.24, -3.58, 25.72], [0.07, -1.7, 25.73], [-0.12, -4.6, 24.96], [-2.52, -2.64, 24.9], [-6.57, -2.67, 23.18], [-1.02, -0.72, 23.08], [1.04, -5.51, 22.43], [-1.45, -3.83, 22.5]], "largest_force_eV_per_A": 0.021}, "run_times": ["structure search with the learned potential PET-MAD and D3 (84 atoms): 127 s on 16 vCPUs (AMD EPYC).", "r²SCAN+rVV10 relaxation of a slab in our DFT code, 3 runs (36 to 84 atoms): 35 to 115 s each on 16 vCPUs (AMD EPYC).", "r²SCAN+rVV10 single point of a slab in our DFT code, 3 runs (36 to 84 atoms): 22 to 149 s each on 16 vCPUs (AMD EPYC)."]}